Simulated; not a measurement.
{"formula": "C7H4AsF7N4S3", "space_group": "P-1", "property": "electric field gradients and quadrupole couplings", "method": {"name": "r²SCAN+rVV10", "program": "dft", "known_error": "In our tests on 74 crystals, 83 quadrupole couplings of various elements lay typically 10% from the measured ones, and within 25% four times in five, though small ones can be far off."}, "notes": ["The gradients are for atoms at rest. Vzz is the tensor's principal value of largest size. A coupling is the size of eQVzz/h, for the isotope's tabulated quadrupole moment Q (Stone, IAEA, INDC(NDS)-0833, 2021). A site's number counts its element's sites in the structure's order.", "Our tests had no ²H, and no ¹⁴N in a molecule. Where water or a CH₃, NH₃ or NH₄ group turns, a measured coupling is an average, and can be far smaller."], "caution": "Some of these results are doubtful; see the notes after them.", "values": {"sites": {"C1": {"Vzz_1e21_V_per_m2": -4.31, "asymmetry": 0.79}, "C2": {"Vzz_1e21_V_per_m2": 2.31, "asymmetry": 0.3}, "C3": {"Vzz_1e21_V_per_m2": 3.59, "asymmetry": 0.09}, "C4": {"Vzz_1e21_V_per_m2": -1.5, "asymmetry": 0.66}, "C5": {"Vzz_1e21_V_per_m2": -2.24, "asymmetry": 0.44}, "C6": {"Vzz_1e21_V_per_m2": 2.86, "asymmetry": 0.03}, "C7": {"Vzz_1e21_V_per_m2": 3.22, "asymmetry": 0.33}, "H1": {"Vzz_1e21_V_per_m2": 2.85, "asymmetry": 0.04, "isotope": "2H", "quadrupole_coupling_size_MHz": 0.197, "highest_NQR_line_MHz": 0.149}, "H2": {"Vzz_1e21_V_per_m2": 2.91, "asymmetry": 0.06, "isotope": "2H", "quadrupole_coupling_size_MHz": 0.201, "highest_NQR_line_MHz": 0.154}, "H3": {"Vzz_1e21_V_per_m2": 2.89, "asymmetry": 0.07, "isotope": "2H", "quadrupole_coupling_size_MHz": 0.2, "highest_NQR_line_MHz": 0.154}, "H4": {"Vzz_1e21_V_per_m2": 2.84, "asymmetry": 0.07, "isotope": "2H", "quadrupole_coupling_size_MHz": 0.196, "highest_NQR_line_MHz": 0.151}, "As": {"Vzz_1e21_V_per_m2": 0.99, "asymmetry": 0.96, "Vzz_axis": "towards a neighbouring F", "isotope": "75As", "quadrupole_coupling_size_MHz": 7.42, "highest_NQR_line_MHz": 4.24}, "N1": {"Vzz_1e21_V_per_m2": -8.47, "asymmetry": 0.2, "isotope": "14N", "quadrupole_coupling_size_MHz": 4.19, "highest_NQR_line_MHz": 3.35}, "N2": {"Vzz_1e21_V_per_m2": -7.93, "asymmetry": 0.26, "isotope": "14N", "quadrupole_coupling_size_MHz": 3.92, "highest_NQR_line_MHz": 3.2}, "N3": {"Vzz_1e21_V_per_m2": -8.67, "asymmetry": 0.22, "isotope": "14N", "quadrupole_coupling_size_MHz": 4.28, "highest_NQR_line_MHz": 3.44}, "N4": {"Vzz_1e21_V_per_m2": -7.5, "asymmetry": 0.28, "isotope": "14N", "quadrupole_coupling_size_MHz": 3.71, "highest_NQR_line_MHz": 3.03}, "S1": {"Vzz_1e21_V_per_m2": 16.6, "asymmetry": 0.16, "isotope": "33S", "quadrupole_coupling_size_MHz": 27.9, "highest_NQR_line_MHz": 14.0}, "S2": {"Vzz_1e21_V_per_m2": 17.4, "asymmetry": 0.15, "isotope": "33S", "quadrupole_coupling_size_MHz": 29.2, "highest_NQR_line_MHz": 14.7}, "S3": {"Vzz_1e21_V_per_m2": 16.2, "asymmetry": 0.18, "isotope": "33S", "quadrupole_coupling_size_MHz": 27.1, "highest_NQR_line_MHz": 13.6}, "F1": {"Vzz_1e21_V_per_m2": 19.4, "asymmetry": 0.02}, "F2": {"Vzz_1e21_V_per_m2": 19.4, "asymmetry": 0.01}, "F3": {"Vzz_1e21_V_per_m2": 27.5, "asymmetry": 0.21}, "F4": {"Vzz_1e21_V_per_m2": 19.1, "asymmetry": 0.01}, "F5": {"Vzz_1e21_V_per_m2": 19.0, "asymmetry": 0.02}, "F6": {"Vzz_1e21_V_per_m2": 19.6, "asymmetry": 0.04}, "F7": {"Vzz_1e21_V_per_m2": 19.4, "asymmetry": 0.03}}}, "structure": {"cell": {"a": 6.479, "b": 7.763, "c": 14.134, "alpha": 81.27, "beta": 84.83, "gamma": 67.06}, "sites": [["C", "2i", -0.0029, 0.2491, 0.0485], ["C", "2i", 0.0175, 0.7675, 0.0465], ["C", "2i", 0.1592, 0.2309, 0.8898], ["C", "2i", 0.186, 0.2599, 0.0834], ["C", "2i", 0.2092, 0.2684, 0.185], ["C", "2i", 0.3484, 0.2451, 0.9218], ["C", "2i", 0.3621, 0.257, 0.0175], ["H", "2i", 0.1486, 0.2181, 0.8153], ["H", "2i", 0.1647, 0.7808, 0.0697], ["H", "2i", 0.485, 0.2449, 0.8718], ["H", "2i", 0.5096, 0.2649, 0.0436], ["As", "2i", 0.2506, 0.7747, 0.3288], ["N", "2i", 0.0232, 0.3467, 0.2364], ["N", "2i", 0.0684, 0.3498, 0.4268], ["N", "2i", 0.4189, 0.1978, 0.2135], ["N", "2i", 0.4877, 0.8201, 0.5995], ["S", "2i", 0.0759, 0.6022, 0.6637], ["S", "2i", 0.3057, 0.2617, 0.4705], ["S", "2i", 0.415, 0.8542, 0.7066], ["F", "2i", 0.0167, 0.2247, 0.6429], ["F", "2i", 0.1567, 0.9089, 0.2196], ["F", "2i", 0.175, 0.7531, 0.8915], ["F", "2i", 0.1803, 0.9806, 0.3809], ["F", "2i", 0.3207, 0.5689, 0.2757], ["F", "2i", 0.3455, 0.6404, 0.4373], ["F", "2i", 0.4828, 0.225, 0.7005]], "relaxed_in": "r²SCAN+rVV10", "starting_structure": "a measured one from the Crystallography Open Database"}, "ground_state": {"method": "r²SCAN+rVV10", "program": "dft", "energy_above_hull_meV_per_atom": 282, "magnetic_order": "none"}, "notes_on_the_results": {"notes": ["By Löwdin's projections, As's p orbital along the axis of Vzz holds 0.56 electrons, and the two across it 0.56 each on average. These counts move charge from anions to cations, so they compare only between sites with like neighbours, and to about 0.03 electron. In our tests an imbalance of under 0.2 electron followed the gradient poorly.", "Where the asymmetry is near 1, Vzz's sign and axis say little.", "The remaining notes are on the crystal's structure and ground state.", "In our tests on crystals of molecules, so narrow a gap in r²SCAN+rVV10 was typically 25 to 40% narrower than HSE06's, which may itself be too narrow."]}, "run_times": {"this_property": ["r²SCAN+rVV10 single point with electric field gradients (52 atoms, 72 k-points): 61 s on 16 vCPUs (Intel Xeon).", "r²SCAN+rVV10 single point (52 atoms, 72 k-points): 84 s on 16 vCPUs (Intel Xeon).", "Together these used 39 vCPU-minutes."]}}